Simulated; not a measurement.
{"formula": "ZrTiRu", "space_group": "Cmcm", "property": "relaxed structure and formation energy", "method": {"name": "r²SCAN", "program": "dft", "known_error": "On alloys and other crystals with few anions or none in our tests, it missed measured formation enthalpies by 0.05 eV per atom and volumes by 1.5% on average. Its competing phases and elements may have used any of our builds. Put on one zero, their energies agreed within 0.13 meV per atom in nine of ten, but about one magnetic run in fifty ended in another state."}, "notes": ["A learned potential took the relaxation's first steps, and DFT finished it. No distortion of lower symmetry was looked for, except any that an order of spins or orbitals brings, so the crystal may be unstable against one.", "The hull is built from a list of measured and predicted phases of these elements, in the same method. Most of those were relaxed by a learned potential and then loosely by DFT, which in a few left the potential's cell as it was.", "In our tests the cohesive energies of 22 transition metals missed by 0.4 eV per atom on average, and a compound carries its elements' errors in proportion.", "The states at the Fermi level are averaged over about 0.1 eV.", "The formation energy is relative to ω-Zr (lower in r²SCAN than its usual form), ω-Ti (lower in r²SCAN than its usual form) and hcp Ru.", "Our list of phases has no other structure of this formula, so none was compared."], "values": {"formation_energy_eV_per_atom": -0.509, "energy_above_hull_meV_per_atom": 51, "cohesive_energy_eV_per_atom": 6.07, "band_gap_eV": 0.0, "states_at_fermi_level_per_eV_per_atom": 0.75, "unenhanced_sommerfeld_coefficient_mJ_per_K2_per_mol_of_atoms": 1.77, "density_g_per_cm3": 7.71, "volume_Å3_per_atom": 17.24, "magnetic_order": "none", "dimensions_of_bonding": 3, "is_polar": false, "nearest_neighbours_Å": {"Ti–Ru": 2.62, "Zr–Ru": 2.81}, "neighbours": {"Zr": "6 Ru (4 at 2.81 and 2 at 2.84 Å), 4 Ti (2 at 3.04 and 2 at 3.12 Å) and 4 Zr (2 at 3.21 and 2 at 3.26 Å)", "Ti": "2 Ru at 2.62 Å, 6 Ti (4 at 2.85 and 2 at 3.21 Å) and 4 Zr (2 at 3.04 and 2 at 3.12 Å)", "Ru": "2 Ti at 2.62 Å, 6 Zr (4 at 2.81 and 2 at 2.84 Å) and 2 Ru at 3.21 Å"}, "lowest_mixture_of_other_formulas": [{"formula": "TiRu", "space_group": "Pm-3m", "share_of_atoms": 0.667, "formation_energy_eV_per_atom": -0.839, "structure_is_from": "the Materials Project"}, {"formula": "Zr", "share_of_atoms": 0.333}], "energy_above_that_mixture_meV_per_atom": 51}, "structure": {"cell": {"a": 3.208, "b": 13.995, "c": 4.608}, "sites": [["Zr", "4c", 0, 0.0824, 0.25], ["Ti", "4c", 0, 0.7668, 0.25], ["Ru", "4c", 0, 0.4151, 0.25]], "relaxed_in": "r²SCAN", "before_relaxation": {"source": "a calculated one from the Alexandria database", "space_group": "Cmcm", "cell": {"a": 3.219, "b": 14.015, "c": 4.63}, "sites": [["Zr", "4c", 0, 0.0826, 0.25], ["Ti", "4c", 0, 0.7649, 0.25], ["Ru", "4c", 0, 0.4141, 0.25]]}}, "notes_on_the_results": {"notes": ["No lower state came from starting with parallel or opposed spins."]}, "run_times": {"relaxation_and_ground_state": ["The learned potential PET-MAD, first guess at the structure, which DFT may not use (6 atoms): 12 s on 4 vCPUs (AMD EPYC).", "r²SCAN single point, 15 runs: from 8 s (6 atoms, 400 k-points, light settings) to 39 s (12 atoms, 200 k-points, spin-polarised, light settings) on 4 vCPUs (Intel Xeon), summing to 5.3 min.", "r²SCAN single point, 3 runs (12 atoms, spin-polarised, light settings): from 12 s (200 k-points) to 32 s (192 k-points) on 16 vCPUs (AMD EPYC), summing to 58 s.", "r²SCAN relaxation (6 atoms, 360 k-points, 5 steps): 18 s on 4 vCPUs (Intel Xeon).", "r²SCAN relaxation (6 atoms, 900 k-points, 4 steps): 10 s on 16 vCPUs (AMD EPYC).", "r²SCAN single point with band energies (6 atoms, 450 k-points, bands at 374 k-points): 8 s on 16 vCPUs (AMD EPYC).", "Together these used 43 vCPU-minutes."]}}